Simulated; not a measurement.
{"title": "As (adatom) + Si (top layer) → As (top layer) + Si (adatom), on Si₀.₅Ge₀.₅(001)-2×1, strained to the lattice of Si (−2.0%), with its path", "sort": "an adatom's exchange into the top layer", "process": "epitaxy on Si₀.₅Ge₀.₅ from the vapour, or its doping, pretreatment or contamination", "equation": "As (adatom) + Si (top layer) → As (top layer) + Si (adatom)", "surface": "Si₀.₅Ge₀.₅(001)-2×1, strained to the lattice of Si (−2.0%): rows of dimers, eight to a cell. It is clean. Before the step it holds one adatom, in the lowest place that was found outside the top layer. The displaced atom ends wherever the lowest path that was found leaves it, which needn't be its own lowest place.", "series": [{"series": "an adatom's exchange into the top layer, as the crystal changes (dopant: As; face: (001)-2×1; cover: none; strain: that of growth on Si)", "what_changes": "the crystal", "here": "Si₀.₅Ge₀.₅"}, {"series": "an adatom's exchange into the top layer, as the dopant changes (crystal: Si₀.₅Ge₀.₅; face: (001)-2×1; cover: none; strain: that of growth on Si)", "what_changes": "the dopant", "here": "As"}], "method": {"slab": "The slab has 7 atomic layers, and was built, before its strain, at the weighted mean of the r²SCAN+rVV10 lattice constants of Si and Ge. Its atoms are in one fixed random arrangement, apart from the site's, and other arrangements would give other values. Its lowest two layers are held, as is the underside's ending of H. The top's reconstruction and cover were chosen, and weren't tested against others. For this record DFT relaxed all but the 64 held atoms of the slab's 145 (Ge₅₅Si₅₇AsH₃₂), in a periodic cell of 15.37 by 15.37 Å at 90° (2.36 nm²) that is 25 Å high.", "dft": "Plane-wave PAW DFT in our DFT code, with a cutoff of 510 eV (around which the plane waves fade out), the single k-point (0.25, 0.25), Gaussian smearing of 0.02 eV and a dipole correction. Structures were converged on r²SCAN+rVV10's own forces, to 0.03 eV/Å unless a doubt says otherwise, by our optimiser, in which a learned potential only chooses the next point. Each energy is then a single point with a search for lower electronic states, magnetic ones included. The values in HSE06-D3(BJ), rev-vdW-DF2 and RPBE are such single points on r²SCAN+rVV10's structures, and not those methods' own minima or saddles. RPBE has no dispersion term, so can put a state that dispersion binds, as it does a large adsorbed molecule, far too high.", "search": "Paths were searched with the potential PET-MAD (PET-MAD-S 1.6, learned from r²SCAN without spin), with D3(BJ) added. It relaxed 32 chains of images to 8 given ends, and found 31 paths, repeats included. 3 of the lowest paths were then tried in DFT. The record gives one that runs downhill from the gas if there is one, and otherwise the lowest, preferring those without side reactions. Each saddle has a negative curvature in DFT, and was followed down on both sides. A lower path, or another reaction altogether, may exist.", "zero_point_terms": "They are harmonic, from the vibrations of 6 atoms at and around the reacting bonds, with all the others held. Each is for r²SCAN+rVV10's own states, and needn't suit a method whose value is between others. ", "warnings": "The optimiser's points go through the program's interface for dynamics, which can warn of a trajectory's energy whenever the search jumps to an unrelated structure. A real change of electronic state at a given structure shows against its single point, and is then listed as a doubt."}, "known_errors": ["This sort of step hasn't been checked against measurements. Where 17 of our saddles' energies from the gas were set against experiments, mostly for small molecules on silicon and metals, r²SCAN+rVV10 was off by 0.38 eV on average (70% of their mean size), and too low in 16. On the same structures the error was 0.30 eV (55%) in rev-vdW-DF2, 0.28 eV (51%) in RPBE.", "In 94 random steps of this kind, a second search with two to four times the tries found a path more than 0.1 eV lower, or one with no barrier, in 6, where barriers averaged 1.0 eV. Six slower ones hadn't ended, and neither search can find a mechanism that wasn't among its routes.", "On our structures, mostly of non-metals, VASP's single points repeated 133 of r²SCAN+rVV10's barriers to 0.008 eV on average (1% of their mean size), and 159 reaction energies to 0.012 eV (1%). A finer k-mesh moved such values by under 0.01 eV on average (under 1%), and by 0.17 eV at most.", "Energies are electronic ones, extrapolated to no smearing, with no zero-point, thermal or entropy terms and no spin–orbit coupling. They hold for this slab and coverage, and the slab's size wasn't varied for this case."], "doubts": ["Some of these results are doubtful; see the notes after them."], "reacting_bonds": {"site_and_mechanism": "the As adatom takes a top Si atom's place, and pushes it out onto the surface"}, "outcome": "Three saddles were found on the path.", "values": [{"quantity": "barrier", "definition": "The energy of saddle 1 less that of the surface before the step. It's the path's largest rise from a minimum to a later saddle.", "eV": {"r²SCAN+rVV10": 1.08, "HSE06-D3(BJ)": 0.98, "rev-vdW-DF2": 0.84, "RPBE": 0.93}, "agreement": "The slab's 3 methods with dispersion span 0.24 eV, or 22% of r²SCAN+rVV10's value.", "zero_point_term_to_add_eV": {"r²SCAN+rVV10": -0.03}}, {"quantity": "reverse barrier", "definition": "The energy of saddle 1 less that of the path's end. It's the largest such rise on the way back from the path's end.", "eV": {"r²SCAN+rVV10": 0.87, "HSE06-D3(BJ)": 0.66, "rev-vdW-DF2": 0.75, "RPBE": 0.79}, "agreement": "The slab's 3 methods with dispersion span 0.21 eV, or 24% of r²SCAN+rVV10's value.", "zero_point_term_to_add_eV": {"r²SCAN+rVV10": -0.02}}, {"quantity": "reaction energy", "definition": "The energy of the path's end less that of the surface before the step. It's negative where the step releases energy. The product is the minimum in which this path ends, and may not be the lowest.", "eV": {"r²SCAN+rVV10": 0.21, "HSE06-D3(BJ)": 0.31, "rev-vdW-DF2": 0.09, "RPBE": 0.14}, "agreement": "The slab's 3 methods with dispersion agree on the sign, and span 0.22 eV, or 105% of r²SCAN+rVV10's value. RPBE, without dispersion, has the same sign as r²SCAN+rVV10.", "zero_point_term_to_add_eV": {"r²SCAN+rVV10": -0.01}}, {"quantity": "reaction energy to the lowest product found", "definition": "The same equation's energy, to the lowest product of a separate search over sites and conformers, which a learned potential proposed and DFT relaxed. No path to that product was calculated. This case's series take this value. In it Si11 is bonded to Si12, Si8 and Ge24; As145 is bonded to Si27, Si12 and Ge23.", "eV": {"r²SCAN+rVV10": -0.09, "HSE06-D3(BJ)": -0.03, "rev-vdW-DF2": -0.19, "RPBE": -0.18}, "agreement": "The slab's 3 methods with dispersion agree on the sign, and span 0.16 eV. RPBE, without dispersion, has the same sign as r²SCAN+rVV10."}], "rate_constants": {"about": "log₁₀ of rates in s⁻¹ over one saddle at one site, by harmonic transition-state theory. Each takes its method's energies, and r²SCAN+rVV10's quantum vibrations of the atoms that the zero-point terms cover, with those under 50 cm⁻¹ raised to that. The spread is that of the methods with dispersion. It isn't the whole error, since tunnelling, other paths, anharmonic motion and the other atoms' entropy are left out. None is given where a barrier is too low for the theory, or from a molecule that the method binds by under 3kT. They haven't been checked against measurements, and aren't rates of growth or etching.", "tables": [{"of": "From the surface before the step over saddle 1.", "rates": [{"celsius": 400, "log10_per_second": {"r²SCAN+rVV10": 5.0, "HSE06-D3(BJ)": 5.8, "rev-vdW-DF2": 6.8, "RPBE": 6.1}, "spread_in_decades": 1.8}, {"celsius": 600, "log10_per_second": {"r²SCAN+rVV10": 6.9, "HSE06-D3(BJ)": 7.5, "rev-vdW-DF2": 8.3, "RPBE": 7.7}, "spread_in_decades": 1.4}, {"celsius": 800, "log10_per_second": {"r²SCAN+rVV10": 8.0, "HSE06-D3(BJ)": 8.5, "rev-vdW-DF2": 9.2, "RPBE": 8.7}, "spread_in_decades": 1.2}, {"celsius": 1000, "log10_per_second": {"r²SCAN+rVV10": 8.8, "HSE06-D3(BJ)": 9.2, "rev-vdW-DF2": 9.8, "RPBE": 9.4}, "spread_in_decades": 1.0}]}, {"of": "Backwards from the path's end over saddle 1. ", "rates": [{"celsius": 400, "log10_per_second": {"r²SCAN+rVV10": 6.5, "HSE06-D3(BJ)": 8.1, "rev-vdW-DF2": 7.5, "RPBE": 7.1}, "spread_in_decades": 1.6}, {"celsius": 600, "log10_per_second": {"r²SCAN+rVV10": 8.0, "HSE06-D3(BJ)": 9.2, "rev-vdW-DF2": 8.7, "RPBE": 8.5}, "spread_in_decades": 1.2}, {"celsius": 800, "log10_per_second": {"r²SCAN+rVV10": 9.0, "HSE06-D3(BJ)": 10.0, "rev-vdW-DF2": 9.5, "RPBE": 9.3}, "spread_in_decades": 1.0}, {"celsius": 1000, "log10_per_second": {"r²SCAN+rVV10": 9.6, "HSE06-D3(BJ)": 10.4, "rev-vdW-DF2": 10.1, "RPBE": 9.9}, "spread_in_decades": 0.8}]}]}, "notes": ["Where two minima follow each other on the path, the saddle between them wasn't located. They can differ in conformation or in bonding.", "Some of this surface's bare mixed dimers have Si up, as a row's tilts were started alternating. ", "HSE06-D3(BJ)'s values are less sure, since the program warned of the surface before the step, saddle 1, saddle 2, saddle 3 and the path's end (dispersion reference change)."], "states": {"about": "All of these are r²SCAN+rVV10's, unless a key names another method. An atom's number is its place in the cell, and a bonded neighbour is any atom within about 1.3 times the sum of the covalent radii, which at a saddle can be a mere contact. Energies count from the surface before the step, with any arriving gas far away. An imaginary wavenumber is from DFT's curvature along a direction that the optimiser's model gave, so its size is a lower limit. Bader's charges are left out where their basins were doubtful, and on a slab with covalent bonds between like atoms, where their signs can mislead. Löwdin's are on another scale, and are too positive by the electrons that their orbitals miss, as their mean shows. Atoms' moments are Hirshfeld's. A slab's gap and edges are those of the whole thin slab at its k-points, surface states and underside included, so they aren't the material's own. Those points omit Γ, so they can overstate even the slab's gap, and serve only to compare states. The dipole is the whole cell's, and is positive where its positive end is on top.", "in_order": [{"state": "the surface before the step", "is": "a minimum", "energy_eV": 0.0, "bonded_neighbours_Å": {"Si15": "Si31 2.38, Si27 2.46, As145 2.40, Ge16 2.45", "As145": "Si11 2.38, Si15 2.40, Si27 2.40"}, "loewdin_charges_e": {"Si15": 0.2, "As145": -0.02, "mean of all atoms": 0.04}, "moments_muB": {"cell": 1.0, "Si12": 0.55}, "gap_eV": {"r²SCAN+rVV10": 0.68, "HSE06-D3(BJ)": 1.02}, "band_edges_from_the_vacuum_eV": {"r²SCAN+rVV10": {"highest_filled": -5.12, "lowest_empty": -4.45}, "HSE06-D3(BJ)": {"highest_filled": -5.24, "lowest_empty": -4.22}}, "dipole_e_Å": -0.21}, {"state": "the path's start", "is": "a minimum", "energy_eV": 0.0}, {"state": "saddle 1", "is": "a saddle", "energy_eV": 1.08, "imaginary_wavenumber_per_cm": 86, "bonded_neighbours_Å": {"Si15": "As145 2.24, Ge16 2.38, Si31 2.40", "As145": "Si15 2.24, Si27 2.42, Si31 2.84"}, "loewdin_charges_e": {"Si15": 0.3, "As145": -0.03, "mean of all atoms": 0.04}, "moments_muB": {"cell": 1.0, "As145": 0.28, "Si15": 0.16}, "gap_eV": {"r²SCAN+rVV10": 0.4, "HSE06-D3(BJ)": 0.69}, "dipole_e_Å": -0.24, "other_bonds_since_the_reactants": "Si31–As145 formed, and Si11–As145 parted"}, {"state": "intermediate 1", "is": "a minimum", "energy_eV": 0.66, "other_bonds_since_the_reactants": "Si3–Si15 and Si31–As145 formed, and Si11–As145 and Si15–Si27 parted"}, {"state": "saddle 2", "is": "a saddle", "energy_eV": 0.79, "imaginary_wavenumber_per_cm": 202, "bonded_neighbours_Å": {"Si15": "As145 2.32, Si3 2.44, Si31 2.62, Ge16 2.47", "As145": "Si15 2.32, Si27 2.41, Si31 2.43"}, "loewdin_charges_e": {"Si15": 0.28, "As145": -0.08, "mean of all atoms": 0.04}, "moments_muB": {"cell": 1.0, "Ge4": 0.28}, "gap_eV": {"r²SCAN+rVV10": 0.2, "HSE06-D3(BJ)": 0.42}, "dipole_e_Å": -0.18, "other_bonds_since_the_reactants": "Si3–Si15 and Si31–As145 formed, and Si11–As145 and Si15–Si27 parted"}, {"state": "intermediate 2", "is": "a minimum", "energy_eV": 0.68, "other_bonds_since_the_reactants": "Si3–Si15 and Si31–As145 formed, and Si11–As145 and Si15–Si27 parted"}, {"state": "intermediate 3", "is": "a minimum", "energy_eV": 0.84, "other_bonds_since_the_reactants": "Si3–Si15 and Si31–As145 formed, and Si11–As145 and Si15–Si27 parted"}, {"state": "saddle 3", "is": "a saddle", "energy_eV": 0.99, "imaginary_wavenumber_per_cm": 66, "bonded_neighbours_Å": {"Si15": "Ge16 2.41, As145 2.44, Si3 2.59", "As145": "Si31 2.35, Si27 2.39, Si15 2.44"}, "loewdin_charges_e": {"Si15": 0.13, "As145": -0.09, "mean of all atoms": 0.04}, "moments_muB": {"cell": 1.0, "Si15": 0.27, "Si3": 0.18, "As145": 0.13}, "gap_eV": {"r²SCAN+rVV10": 0.43, "HSE06-D3(BJ)": 0.72}, "dipole_e_Å": -0.22, "other_bonds_since_the_reactants": "Si3–Si15 and Si31–As145 formed, and Si11–As145, Si15–Si27 and Si15–Si31 parted"}, {"state": "the path's end", "is": "a minimum", "energy_eV": 0.21, "bonded_neighbours_Å": {"Si15": "Ge4 2.33, Ge16 2.73, Si3 2.35", "As145": "Si31 2.36, Si27 2.37, Ge16 2.54"}, "loewdin_charges_e": {"Si15": 0.18, "As145": -0.11, "mean of all atoms": 0.04}, "moments_muB": {"cell": 1.0, "Ge16": 0.24, "Si3": 0.15}, "gap_eV": {"r²SCAN+rVV10": 0.35, "HSE06-D3(BJ)": 0.59}, "dipole_e_Å": -0.2, "other_bonds_since_the_reactants": "Si3–Si15, Ge4–Si15, Ge16–As145 and Si31–As145 formed, and Si11–As145, Si15–Si27, Si15–Si31 and Si15–As145 parted"}]}, "structures": {"about": "Positions in Å of the reacting groups and the atoms that hold them, with the vacuum along +z. The slab is periodic in its plane, so two bonded atoms may be printed a cell apart. The minima and saddles are r²SCAN+rVV10's.", "the path's start": "Si3 8.29 15.24 15.62; Ge4 10.56 15.34 14.87; Si11 8.66 7.90 15.18; Si15 8.76 11.42 15.12; Ge16 11.14 11.55 15.70; Si27 7.75 9.63 13.79; Si31 7.87 13.40 14.14; As145 7.47 9.70 16.17", "saddle 1": "Si3 8.28 15.28 15.63; Ge4 10.55 15.34 14.86; Si11 8.33 7.80 15.61; Si15 9.10 11.85 15.35; Ge16 11.44 11.55 15.70; Si27 7.76 9.54 14.10; Si31 7.92 13.51 14.10; As145 6.94 11.28 15.57", "saddle 2": "Si3 8.56 14.94 15.47; Ge4 10.84 15.44 14.98; Si11 8.33 7.80 15.56; Si15 9.19 12.63 15.95; Ge16 11.52 11.82 15.76; Si27 7.80 9.57 14.07; Si31 7.80 13.36 13.86; As145 7.24 11.53 15.37", "saddle 3": "Si3 8.88 14.95 15.20; Ge4 11.27 15.37 15.66; Si11 8.26 7.78 15.62; Si15 9.12 12.82 16.67; Ge16 10.78 11.81 15.25; Si27 7.84 9.53 14.06; Si31 7.80 13.33 13.84; As145 7.55 11.53 15.32", "the path's end": "Si3 8.39 15.12 15.32; Ge4 11.08 15.39 15.17; Si11 8.30 7.82 15.55; Si15 9.95 14.09 16.75; Ge16 10.62 11.75 15.51; Si27 7.85 9.60 14.04; Si31 7.79 13.31 13.97; As145 8.09 11.50 15.44"}, "notes_on_the_results": {"doubts": ["The program warned of the lowest product in HSE06-D3(BJ) (dispersion reference change).", "The program warned of the electronic state or energy of intermediate 1 (unconfirmed state)."]}, "run_times": ["relaxations with the learned potential PET-MAD and D3(BJ), 5 runs (145 atoms): 43 to 744 s each on 8 vCPUs (AMD EPYC, Intel Xeon).", "r²SCAN+rVV10 relaxation in our DFT code, with the learned potential PET-MAD choosing the steps, 10 runs (145 atoms): 290 to 775 s each on 16 vCPUs (AMD EPYC).", "r²SCAN+rVV10 single point in our DFT code, with a search for lower electronic states, 18 runs (145 atoms): 161 to 882 s each on 16 vCPUs (AMD EPYC, Intel Xeon).", "search for the step's paths with the learned potential PET-MAD and D3(BJ) (145 atoms): 6,191 s on 16 vCPUs (AMD EPYC).", "r²SCAN+rVV10 search for saddles and their ends in our DFT code, with the learned potential PET-MAD choosing the steps (145 atoms): 20,959 s on 16 vCPUs (AMD EPYC).", "rev-vdW-DF2 single point in our DFT code, with a search for lower electronic states, 2 runs (145 atoms): 215 to 336 s each on 16 vCPUs (AMD EPYC, Intel Xeon).", "RPBE single point in our DFT code, with a search for lower electronic states, 2 runs (145 atoms): 201 to 365 s each on 16 vCPUs (AMD EPYC, Intel Xeon).", "HSE06-D3(BJ) single point in our DFT code, with a search for lower electronic states, 2 runs (145 atoms): 29 to 32 s each on one H200.", "rev-vdW-DF2 single points on 4 structures in our DFT code, with a search for lower electronic states (145 atoms): 1,011 s on 16 vCPUs (AMD EPYC).", "RPBE single points on 4 structures in our DFT code, with a search for lower electronic states (145 atoms): 2,795 s on 16 vCPUs (Intel Xeon).", "HSE06-D3(BJ) single points on 4 structures in our DFT code, with a search for lower electronic states (145 atoms): 146 s on one H200.", "r²SCAN+rVV10 force constants by finite differences in our DFT code, 5 runs (145 atoms): 1,451 to 2,715 s each on 16 vCPUs (AMD EPYC, Intel Xeon)."]}